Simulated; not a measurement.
{"formula": "Mg2Pt3In2", "space_group": "R-3m", "property": "optical response and colour of a metal", "method": {"name": "r²SCAN", "program": "dft", "known_error": "In our tests on 21 metals, its reflectance near 633 nm missed the measured one by 4 percentage points in the median, but by 19 to 28 in copper, TiN and AuAl₂, and in an earlier test by 38 in VN."}, "notes": ["The spectrum is that of independent particles, without local fields or spin–orbit coupling. The free electrons' damping isn't calculated, but taken as 0.1 eV. The transitions between bands are smeared by 0.1 eV, and their lifetimes, which would smooth peaks and dips, are left out.", "A reflectance is a flat surface's at normal incidence, and the colour is that of its mirror reflection in daylight. They and ε are means over polarisations. The film is free-standing and has that mean ε, and the sunlight is AM1.5G. The sphere is far smaller than the wavelength, and a value for a range is a mean over photon energy.", "The lowest plasmon is taken as the first energy at which ε₁ rises through zero with an ε₂ under 2, or under 5 if that zero is sharp. The strongest peak of energy loss can lie far higher. Over 8 eV ε₁ often grazes zero, so the plasmon can be many eV wide, and another zero could have counted. Its energy hasn't been tested against measurement."], "values": {"unscreened_plasma_energy_of_free_electrons_eV": 5.32, "least_unscreened_plasma_energy_over_polarisations_eV": 2.65, "polarisation_of_plasmon_and_onset": "across c", "lowest_plasmon_eV": 12.4, "interband_onset_eV": null, "reflectance_percent": {"450 nm": 50, "550 nm": 60, "633 nm": 65, "650 nm": 67}, "permittivity_at_633_nm": {"ε1": -8.4, "ε2": 17}, "interband_ε2": {"0.5 eV": 37, "0.75 eV": 31, "1 eV": 25, "1.25 eV": 35, "1.5 eV": 29, "2 eV": 16, "3 eV": 9.1, "5 eV": 5.6}, "plasmonic_quality_−ε1/ε2_at_633_nm": 0.49, "colour_CIELAB": {"L*": 82, "a*": 0, "b*": 9, "C*": 9}, "sunlight_absorbed_by_an_opaque_piece_percent": 36, "daylight_through_a_10_nm_film_percent": 28, "width_of_hyperbolic_range_eV": 0.0, "absorption_of_a_small_sphere_in_water_um2_per_um3": {"400 to 700 nm": 22, "700 to 1350 nm": 3.5}, "mean_interband_ε2_from_800_to_2500_nm": 32}, "structure": {"cell": {"a": 4.549, "c": 21.608}, "sites": [["Mg", "6c", 0, 0, 0.1301], ["Pt", "3a", 0, 0, 0], ["Pt", "6c", 0, 0, 0.254], ["In", "6c", 0, 0, 0.3859]], "relaxed_in": "r²SCAN", "starting_structure": "a calculated one from the Alexandria database"}, "ground_state": {"method": "r²SCAN", "program": "dft", "energy_above_hull_meV_per_atom": 72, "magnetic_order": "none"}, "notes_on_the_results": {"notes": ["The free electrons' plasma energy is 5.32 eV (6.2 across c and 2.7 along c). The plasmon is given for light polarised across c, where the crystal conducts best. That polarisation's ε₁ first rises through zero at 6.66 eV, but with an ε₂ of 3.9 that is too damped to count as a plasmon. With such a loss a zero counts only if its width is under a fifth of its energy, and this one's width is more than that energy. The lowest zero that is sharp, or has little loss, is the plasmon at 12.40 eV.", "Up to 8 eV, the mean ε₂ of the transitions between bands has local peaks of 40 at 0.6 eV and 36 at 1.2 eV. For light polarised across c, the ε₂ of the transitions between bands is already over 1 at 0.3 eV, the lowest energy that is looked at, so no onset is given. A clear window, in which it stays under 1 just above the plasmon, is looked for only where the plasmon lies under 5 eV.", "At 633 nm, depending on the polarisation, it reflects 68% across c and 61% along c, a contrast of 6 points by the unrounded values.", "The absorption of a small sphere of it in water has no strong, clear peak between 0.5 and 5 eV, but rises to 83 μm² per μm³ by 5 eV. The sphere's plasmon needs ε₁ near −3.5 and a small ε₂.", "From 0.41 eV to 1.74 eV, ε₁ is negative for one polarisation and positive for another, and that is the widest of several such stretches. But to count as hyperbolic it has to be larger in size than ε₂ in both, and no such range is 0.05 eV wide. Within that stretch it comes nearest at 0.88 eV, where ε is −33 + 32i across c and 17 + 16i along c."]}, "run_times": {"this_property": ["r²SCAN single point with independent-particle optics (7 atoms, 500 k-points, 105 bands, k·p interpolation between the k-points): 48 s on 4 vCPUs (AMD EPYC)."]}}